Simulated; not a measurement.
{"formula": "LaSb3Te6", "space_group": "P2_1/m", "property": "point defect", "of": {"defect": "Te on Sb's site", "site": ["Sb", "2e", 0.9508, 0.25, 0.6917]}, "method": {"name": "r²SCAN+rVV10 supercell at one k-point, searched from several starting structures in PBEsol, corrected for its size, and set against HSE06's band edges", "program": "VASP 6.6.1, with our DFT code for the band edges and the permittivity, and pydefect 0.10.1 for the correction"}, "notes": ["Charges from +1 to −1 were calculated, in a supercell of 60 atoms whose images lie 12.9 Å apart. There, at one mean-value k-point, away from Γ, VASP relaxed 13 defect structures with PBEsol, and then, with r²SCAN+rVV10, the best at each charge that the defect held. A relaxation stops, often at its first step in the second functional, once it is predicted to gain under 4 meV more in the first or 8 meV in the second, and that gain is counted. One that runs out of steps may have up to 50 meV left. The size correction (after Kumagai and Oba) uses a static permittivity of 23 to 55 by axis. Of three sites it is on the one that is lowest at a charge of +1, by 0.09 and 0.18 eV in PBEsol. Its other charges were started only there, and on another site its levels may differ.", "The remaining notes are on the crystal's structure and ground state.", "Without spin–orbit coupling, a narrow gap in r²SCAN+rVV10 of a compound of Sb, Te, Hg or Tl can be too wide as well as too narrow.", "With spin–orbit coupling a gap in r²SCAN+rVV10 is usually too narrow, so it needn't be nearer the real one than the gap without."], "caution": "Some of these results are doubtful; see the notes after them.", "values": {"host_band_gap_eV": 0.83, "stable_charges": [1, 0, -1], "transition_levels": [{"charges": "+1/0", "above_valence_band_eV": 0.46, "below_conduction_band_eV": 0.37}, {"charges": "0/-1", "above_valence_band_eV": 0.48, "below_conduction_band_eV": 0.36}], "formation_energy_with_fermi_level_at_valence_band_top_eV": {"+1": 0.73, "0": 1.19, "-1": 1.67}, "formation_energy_with_fermi_level_in_mid_gap_eV": 1.14, "growth_for_these_energies": {"favours_the_defect": "most", "chemical_potentials_from_elements_at_0_K_eV": {"Te": -0.2, "Sb": -0.02}, "in_equilibrium_with": ["the phases into which the crystal would decompose, in its place", "solid Sb₈Te₉", "solid Sb₂Te₃ from the Materials Project"]}, "unpaired_electrons": {"+1": 0, "0": 1, "-1": 0}, "capture_of_a_carrier": {"charge_before": 0, "captures": "hole", "zero_phonon_line_eV": 0.46, "relaxation_energy_eV": 0.2, "mean_phonon_energy_meV": 10, "huang_rhys_factor": 20.9, "classical_barrier_to_nonradiative_capture_eV": 0.08, "emission_peak_if_radiative_eV": 0.26, "emission_width_at_300_K_eV": 0.24}}, "structure": {"cell": {"a": 13.04, "b": 4.298, "c": 13.028, "beta": 109.71}, "sites": [["La", "2e", 0.1941, 0.25, 0.0425], ["Sb", "2e", 0.3466, 0.25, 0.4537], ["Sb", "2e", 0.6073, 0.25, 0.1432], ["Sb", "2e", 0.9508, 0.25, 0.6917], ["Te", "2e", 0.1286, 0.25, 0.476], ["Te", "2e", 0.2346, 0.25, 0.798], ["Te", "2e", 0.5659, 0.25, 0.3867], ["Te", "2e", 0.6013, 0.25, 0.9208], ["Te", "2e", 0.756, 0.25, 0.7456], ["Te", "2e", 0.9743, 0.25, 0.1141]], "relaxed_in": "r²SCAN+rVV10", "starting_structure": "a guess, made by putting other elements into a known structure and scaling its cell"}, "ground_state": {"method": "r²SCAN+rVV10", "program": "our DFT code", "energy_above_hull_meV_per_atom": 33, "magnetic_order": "none"}, "notes_on_the_results": {"notes": ["Aligned by the mean electrostatic potential, HSE06's valence-band top lies 0.13 eV below r²SCAN+rVV10's, and its conduction-band bottom 0.11 eV above r²SCAN+rVV10's, whose gap is 0.59 eV with the supercell's settings. These values leave out spin–orbit coupling, which narrows the ground state's gap by 0.18 eV. Unless it is said below, a deep level stays put while those edges move, so its depth changes by that edge's shift.", "At a charge of +1, it has 6 Te at 2.93 to 3.51 Å, where Sb had 6 Te at 2.86 to 3.49 Å. At a charge of 0, with one unpaired electron and 57% of the atoms' spin on two Te, it has 6 Te at 2.90 to 3.51 Å, where Sb had 6 Te at 2.86 to 3.49 Å. At a charge of −1, it has 5 Te at 2.87 to 3.49 Å, where Sb had 6 Te at 2.86 to 3.49 Å (of which 1 Te is now 3.63 Å away).", "These energies put the crystal 33 meV per atom above its competing phases of other formulas, so it is taken as level with them, which narrows the chemical potentials' range or fixes them.", "At a charge of 0 the defect can capture a hole from the valence-band top, which frees 0.46 eV. The atoms then move, by 4.5 amu^½ Å in mass-weighted distance, and give 0.20 eV to phonons, so the emission peaks at 0.26 eV. Of that relaxation, 0.03 eV is the correction for the cell's size, mostly for the ions' polarisation beyond it. The motion and its forces are only those within the cell. By the forces that set off that motion, the phonons' mean energy is 10 meV, and so the Huang–Rhys factor is 21. That makes the band 0.10 eV wide at half its height in the cold, and 0.24 eV at 300 K. The two states' parabolas cross 0.08 eV up, which is the classical barrier to capture without light. Any error in HSE06's gap passes into these energies. Stiff modes rule the phonons' mean energy, so the Huang–Rhys factor is a lower bound. In our tests in GaN, this method's emission peaks were 0.15 to 0.9 eV too low.", "The charge 0 is stable by only 0.01 eV, which is within this method's error, so it may not be stable at all. Only the nearest neighbours are listed, so longer bonds may be left out.", "The remaining notes are on the crystal's structure and ground state.", "The ground state's band edges weren't searched for again with spin–orbit coupling, so its gap with that may be too wide."], "on_the_method": {"known_error": "This sort of defect wasn't checked systematically, but donors' levels deeper than 0.1 eV were 0.4 eV from measured ones on average, and anion vacancies' 0.6 eV; formation energies were 0.5 eV off for Schottky and Frenkel pairs, nearly all in halides, and a like calculation of neutral oxygen vacancies was 0.8 eV off."}}, "run_times": {"this_property": ["Our DFT code, r²SCAN single point (20 atoms, 18 k-points): 24 s on 4 vCPUs (AMD EPYC).", "Our DFT code, r²SCAN single point (20 atoms, 56 k-points): 14 s on 16 vCPUs (AMD EPYC).", "Our DFT code, r²SCAN single point with band energies, 5 runs (20 atoms): from 13 s (36 k-points, bands at 4 k-points) to 44 s (40 k-points, bands at 86 k-points) on 16 vCPUs, summing to 2.1 min.", "Our DFT code, HSE06 single point with band energies (20 atoms, 18 k-points, bands at 3 k-points): 3.8 min on 32 vCPUs (Intel Xeon).", "Our DFT code, r²SCAN DFPT Γ-point phonons, permittivity and Born charges with their ground state (20 atoms, 56 k-points, 312-point k-mesh for the density and further k-points of its own for the field's response): 5.5 min on 32 vCPUs (AMD EPYC).", "pydefect, finite-size charge corrections, 14 runs: 2 to 3 s each on 4 vCPUs (AMD EPYC), summing to 33 s.", "Its runs, timed or not, include those on the perfect crystal, and any on an element, but not those behind its hull of competing phases."]}}